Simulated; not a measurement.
{"formula": "Cr2NiIr", "space_group": "Pmm2", "property": "magnetic ground state among collinear orders", "method": {"name": "r²SCAN", "program": "dft", "known_error": "On metals of V to Ni other than oxides and halides in our tests, it told rightly whether a magnet has a net moment or is an antiferromagnet in 82 of 96, made strong magnets' net moments 14% too large on average, and gave moments to 13 of 22 that have no magnetic order. Its competing phases and elements may have used any of our builds. Put on one zero, their energies agreed within 0.13 meV per atom in nine of ten, but about one magnetic run in fifty ended in another state."}, "notes": ["The moments are spins alone, and a site's is that within a sphere whose radius is about 0.4 of its atom's shortest bond.", "A label such as Cr1 counts that element's sites, in the structure's order.", "The values with spin–orbit coupling rest on a further run, with no atom moved and the spins started along c. All the others leave it out.", "r²SCAN puts the magnetic metals Cr, Fe and Co too low in energy beside many of their compounds, so one that has been made can seem unstable, most of all where that element is among its competing phases.", "Plain r²SCAN's moments in the antiferromagnetic metals that we tested were about right where the measured ones are large, but 1 to 2 μB too high where those are about 2 μB or less. Plain r²SCAN also gives moments, small or large, to many metals that have no magnetic order.", "r²SCAN's large moments on Cr made several metals' volumes over 5% too large in our tests."], "caution": "Some of these results are doubtful; see the notes after them.", "structure": {"cell": {"a": 2.679, "b": 4.193, "c": 4.575}, "sites": [["Cr", "1a", 0, 0, 0], ["Cr", "1b", 0, 0.5, 0.3444], ["Ni", "1c", 0.5, 0, 0.4953], ["Ir", "1d", 0.5, 0.5, 0.8326]], "relaxed_in": "r²SCAN", "starting_structure": "a calculated one from the Alexandria database"}, "values": {"magnetic_order": "antiferromagnetic", "kind_of_order_is_decided_in_this_method": true, "net_moment_μB_per_formula_unit": 0.0, "site_moments_μB": {"Cr1": [2.59, -2.59], "Cr2": [2.68, -2.68]}, "with_spin_orbit": {"sizes_of_spin_moments_μB": {"Cr": 2.63}}, "without_it_on_the_same_k_points": {"sizes_of_spin_moments_μB": {"Cr": 2.64}}, "list_of_orders": [{"order": "the ground state's order (spins opposed in all of the Cr1–Cr2 pairs at 2.70 Å, all of the Cr1–Cr1 pairs at 2.77 Å, none of the Cr1–Cr2 pairs at 3.47 Å and all of the Cr1–Cr1 pairs at 4.46 Å)", "energy_meV_per_magnetic_atom": -88}, {"order": "spins opposed in half of the Cr1–Cr2 pairs at 2.70 Å, all of the Cr1–Cr1 pairs at 2.77 Å, half of the Cr1–Cr2 pairs at 3.47 Å and all of the Cr1–Cr1 pairs at 4.46 Å", "energy_meV_per_magnetic_atom": -75}, {"order": "spins opposed in half of the Cr1–Cr2 pairs at 2.70 Å, all of the Cr1–Cr1 pairs at 2.77 Å, half of the Cr1–Cr2 pairs at 3.47 Å and none of the Cr1–Cr1 pairs at 4.46 Å", "energy_meV_per_magnetic_atom": -21}, {"order": "spins opposed in all of the Cr1–Cr2 pairs at 2.70 Å, none of the Cr1–Cr1 pairs at 2.77 Å, all of the Cr1–Cr2 pairs at 3.47 Å and none of the Cr1–Cr1 pairs at 4.46 Å", "energy_meV_per_magnetic_atom": 0}]}, "ground_state": {"method": "r²SCAN", "program": "dft", "energy_above_hull_meV_per_atom": 39}, "notes_on_the_results": {"notes": ["By their coarse meshes of k-points, the list's energies can be several meV off.", "Spins are opposed in all of the Cr1–Cr2 pairs at 2.62 Å and in all of the Cr1–Cr1 pairs at 2.68 Å.", "This is the lowest state found from 13 collinear starts. The list's distances and energies, per Cr, are from rougher runs with fewer k-points, on the structure relaxed from parallel spins. With the two compared states relaxed and with the full k-points, this state lies 130 meV per Cr below the state that parallel spins led to. Some spins of a parallel start turned over by themselves, so there is no relaxed parallel state to compare with. The list leaves out further states, from +10.7 up."]}}